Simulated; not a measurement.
{"formula": "MnCuAu2", "space_group": "P4/mmm", "property": "magnetic ground state among collinear orders", "method": {"name": "r²SCAN", "program": "dft", "known_error": "On metals of V to Ni other than oxides and halides in our tests, it told rightly whether a magnet has a net moment or is an antiferromagnet in 82 of 96, made strong magnets' net moments 14% too large on average, and gave moments to 13 of 22 that have no magnetic order. Its competing phases and elements may have used any of our builds. Put on one zero, their energies agreed within 0.13 meV per atom in nine of ten, but about one magnetic run in fifty ended in another state."}, "notes": ["The moments are spins alone, and a site's is that within a sphere whose radius is about 0.4 of its atom's shortest bond.", "The values with spin–orbit coupling rest on a further run, with no atom moved and the spins started along c. All the others leave it out.", "Moments that are too large can reverse the polarisation's sign, as they do in iron.", "In our tests r²SCAN made most magnetic metals' net moments too large, a few by over half. A weak moment can be several times too large, and even a large one may not be real."], "caution": "Some of these results are doubtful; see the notes after them.", "values": {"magnetic_order": "ferromagnetic", "kind_of_order_is_decided_in_this_method": true, "net_moment_μB_per_formula_unit": 4.37, "magnetisation_T": 0.82, "site_moments_μB": {"Mn": 4.19, "Au": 0.06}, "spin_polarisation_at_fermi_level_percent": -7, "with_spin_orbit": {"sizes_of_spin_moments_μB": {"Mn": 4.18}, "net_spin_moment_μB_per_formula_unit": 4.35}, "without_it_on_the_same_k_points": {"sizes_of_spin_moments_μB": {"Mn": 4.18}, "net_spin_moment_μB_per_formula_unit": 4.36}, "list_of_orders": [{"order": "parallel spins", "energy_meV_per_magnetic_atom": 0}, {"order": "spins opposed in none of the Mn–Mn pairs at 3.19 Å and half at 6.07 Å", "energy_meV_per_magnetic_atom": 19.7}, {"order": "spins opposed in none of the Mn–Mn pairs at 3.19 Å and all at 6.07 Å", "energy_meV_per_magnetic_atom": 24}, {"order": "spins opposed in half of the Mn–Mn pairs at 3.19 Å and all at 6.07 Å", "energy_meV_per_magnetic_atom": 45}, {"order": "spins opposed in all of the Mn–Mn pairs at 3.19 Å and none at 6.07 Å", "energy_meV_per_magnetic_atom": 68}]}, "structure": {"cell": {"a": 3.221, "c": 5.971}, "sites": [["Mn", "1a", 0, 0, 0], ["Cu", "1b", 0, 0, 0.5], ["Au", "2h", 0.5, 0.5, 0.2588]], "relaxed_in": "r²SCAN", "starting_structure": "a calculated one from the Alexandria database"}, "ground_state": {"method": "r²SCAN", "program": "dft", "energy_above_hull_meV_per_atom": 23}, "notes_on_the_results": {"notes": ["By their coarse meshes of k-points, the list's energies can be several meV off.", "The polarisation is averaged over about 0.1 eV, and is negative since it favours the minority spin.", "This is the lowest state found from seven collinear starts. The list's distances and energies, per Mn, are from rougher runs with fewer k-points, on the structure to which parallel spins first relaxed. With the two compared states relaxed and with the full k-points, the best other state (spins opposed in none of the pairs at 3.19 Å and all at 6.07 Å) lies 18.5 meV per Mn higher. The list leaves out further states, from +91 up."]}}